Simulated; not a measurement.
{"formula": "NbHPo2", "space_group": "R3m", "property": "Bader charges", "method": {"name": "r²SCAN+rVV10, with Bader's analysis of the density", "program": "our DFT code", "known_error": "In our tests on over 100 crystals, our DFT code's and VASP's mean charges of an element differed by 0.01 e in the median, and by about 0.3 e at most, in perchlorates, where our DFT code's match a calculation with all the electrons."}, "notes": ["A Bader charge is not an oxidation state: in a salt it's usually smaller, and in an alloy it also counts how the atoms share the space.", "Our own script averages the atoms' charges, and gives any maximum of the density on a bond between two like atoms of a non-metal or metalloid to those atoms.", "The values leave out spin–orbit coupling.", "The remaining notes are on the crystal's structure and ground state.", "Nearly all the compounds of Po from which the hull is built are copies of like elements' compounds, so a missing competing phase is likelier than usual.", "Without spin–orbit coupling, the gap in r²SCAN+rVV10 of a compound of Pb, Bi or Po can be far wider than the real one, as it is in PbTe and Bi₂Te₃.", "With spin–orbit coupling a gap in r²SCAN+rVV10 is usually too narrow, so it needn't be nearer the real one than the gap without."], "values": {"mean_charges_e": {"Nb": 1.25, "H": -0.49, "Po": -0.38}, "mean_basin_volumes_Å3": {"Nb": 14.4, "H": 5.7, "Po": 34.0}}, "structure": {"cell": {"a": 3.67, "c": 22.648}, "sites": [["Nb", "3a", 0, 0, 0], ["H", "3a", 0, 0, 0.333], ["Po", "3a", 0, 0, 0.5777], ["Po", "3a", 0, 0, 0.7555]], "relaxed_in": "r²SCAN+rVV10", "starting_structure": "a guess, made by putting other elements into another crystal's structure, with its cell estimated from like compounds, by learned potentials and a fit to DFT's volumes"}, "ground_state": {"method": "r²SCAN+rVV10", "program": "our DFT code", "energy_above_hull_meV_per_atom": 0, "magnetic_order": "none"}, "run_times": {"this_property": ["Our DFT code, r²SCAN+rVV10 single point with Bader charges (4 atoms, 400 k-points): 18 s on 4 vCPUs (Intel Xeon)."]}}